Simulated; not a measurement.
{"formula": "BaCaZnP2", "space_group": "Cmc2_1", "property": "point defect", "of": {"defect": "interstitial H"}, "method": {"name": "HSE06 supercell at one k-point, with the atoms held where r²SCAN+rVV10 left them after a search in PBEsol, and corrected for its size", "program": "VASP 6.6.1, with our DFT code for the band gap and the permittivities, and pydefect 0.10.1 for the correction", "known_error": "Hydrogen's levels were 0.09 eV from measured ones on average in eight semiconductors."}, "notes": ["Charges from +1 to −1 were calculated, in a supercell of 50 atoms whose images lie 10.9 Å apart. There, at one mean-value k-point, away from Γ, VASP relaxed twelve defect structures with PBEsol, and then, with r²SCAN+rVV10, the best at each charge that the defect held. A relaxation stops, often at its first step in the second functional, once it is predicted to gain under 4 meV more in the first or 8 meV in the second, and that gain is counted. One that runs out of steps may have up to 50 meV left. The size correction (after Kumagai and Oba) uses a static permittivity of 15.6 to 18.4 by axis.", "Only its likeliest places were calculated, so a lower one may have been missed. Only the nearest neighbours are listed, so longer bonds may be left out."], "caution": "The crystal's structure or ground state is in some doubt; see the notes after the results.", "values": {"host_band_gap_eV": 1.19, "stable_charges": [1, -1], "transition_levels": [{"charges": "+1/-1", "above_valence_band_eV": 0.87, "below_conduction_band_eV": 0.33}]}, "structure": {"cell": {"a": 4.205, "b": 16.826, "c": 6.932}, "sites": [["Ba", "4a", 0, 0.2021, 0], ["Ca", "4a", 0, 0.0251, 0.2988], ["Zn", "4a", 0, 0.4114, 0.1404], ["P", "4a", 0, 0.1563, 0.5543], ["P", "4a", 0, 0.446, 0.5078]], "relaxed_in": "r²SCAN+rVV10", "starting_structure": "a calculated one from the Open Quantum Materials Database"}, "ground_state": {"method": "r²SCAN+rVV10", "program": "our DFT code", "energy_above_hull_meV_per_atom": 0, "magnetic_order": "none"}, "notes_on_the_results": {"notes": ["VASP then ran HSE06 on two of the defect's structures and on the perfect cell, with the atoms held. Those are the states that were stable in r²SCAN or might become so, and the hybrid hasn't tested any other charge. The valence-band top is the perfect cell's highest level, moved by r²SCAN's step from its k-point to the true top, and the gap of 1.2 eV is HSE06's by our DFT code.", "As the Fermi level rises through the gap, the defect's charge goes from +1 to −1. (+1/−1) lies 0.87 eV above the valence-band top and 0.33 eV below the conduction-band bottom. It takes more than one electron at once (negative U), and there the charge 0 lies 0.31 eV higher by a hydrogen-like estimate.", "Counting from the valence-band top, the study from r²SCAN+rVV10's energies, in the same gap, has (+1/−1) at 0.80 eV.", "At a charge of +1, it has 1 P at 1.46 Å. At a charge of −1, it has 1 Zn at 1.78 Å and 3 Ba at 2.42 to 2.57 Å.", "The remaining notes are on the crystal's structure and ground state.", "At its size, the gap in r²SCAN+rVV10 is typically 20 to 40% too narrow, by our tests, and can be under half the real one."]}, "run_times": {"this_property": ["Our DFT code, r²SCAN single point, 2 runs (10 atoms): 11 s (48 k-points) and 21 s (162 k-points) on 4 vCPUs (AMD EPYC).", "Our DFT code, r²SCAN single point with band energies (10 atoms, 135 k-points, bands at 99 k-points): 15 s on 16 vCPUs (AMD EPYC).", "Our DFT code, r²SCAN single point with band energies (10 atoms, 135 k-points, bands at 8 k-points): 18 s on 4 vCPUs (AMD EPYC).", "Our DFT code, HSE06 single point (10 atoms, 80 k-points): 99 s on 16 vCPUs (AMD EPYC).", "Our DFT code, r²SCAN single point with band energies (10 atoms, 135 k-points, bands at 4 k-points): 17 s on 4 vCPUs (AMD EPYC).", "Our DFT code, r²SCAN DFPT Γ-point phonons, permittivity and Born charges with their ground state (10 atoms, 135 k-points, further k-points of its own for the field's response): 72 s on 16 vCPUs (AMD EPYC).", "pydefect, finite-size charge corrections, 14 runs: 2 to 3 s each on 4 vCPUs (AMD EPYC), summing to 29 s.", "Its runs, timed or not, include those on the perfect crystal, and the semilocal search for the defect's structures."]}}